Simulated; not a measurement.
{"formula": "Cu6GaSi", "space_group": "P-6m2", "property": "orbital make-up of the electronic states", "method": {"name": "r²SCAN, with Löwdin's projections of the states", "program": "our DFT code", "known_error": "In our tests on 61 crystals, our DFT code and VASP agreed within 0.05 eV on a centre and 1 point on a share nine times in ten, but another choice of orbitals often changes a share by 10 to 60% of itself, and typically moves a centre by 0.1 eV, or by 0.3 for an early metal's d and 0.7 for a metal's p."}, "notes": ["Our DFT code projects the states on free atoms' orbitals, made orthogonal by Löwdin's method, and our own script averages over energy, so counts and shares are approximate.", "A shell's centre is the mean energy of the middle 80% of its filled states, over all its element's atoms, and its marks are the means around their 10% and 90% points. Its count includes its share of the bonds, so a formally empty shell has one too.", "Energies are from the Fermi level, and states are counted down to −12 eV, or −17 for Ga 4s, Ga 4p and Si 3p. A shell may have gaps between its marks, so its centre is a mean and needn't be a level. Weight in a distant band can pull a mark far out, and the centre too.", "Densities of states are of both spins, and are converged to about 5%, except beside narrow peaks and in dips. Those at the Fermi level are averaged over about 0.1 eV, so beside a steep edge they take in its tail.", "The rest of the states lies in shells that aren't named, such as most elements' outer s, or in no orbital, as between the atoms. Most metals' empty p shells aren't projected on, so their neighbours' counts and shares take in part of that weight."], "values": {"filled_shells": {"Cu 3d": {"electrons_per_atom": 9.7, "centre_eV": -3.53, "lower_mark_eV": -5.0, "upper_mark_eV": -2.3}, "Ga 4s": {"electrons_per_atom": 1.4, "centre_eV": -7.34, "lower_mark_eV": -10.1, "upper_mark_eV": -1.6}, "Ga 4p": {"electrons_per_atom": 2.9, "centre_eV": -4.1, "lower_mark_eV": -8.1, "upper_mark_eV": -0.6}, "Si 3p": {"electrons_per_atom": 3.4, "centre_eV": -4.41, "lower_mark_eV": -7.6, "upper_mark_eV": -0.8}}, "states_at_the_fermi_level_per_eV_per_atom": 0.3, "mean_states_per_eV_per_atom_in_ranges_from_the_fermi_level": {"−1.5 to 0 eV": 0.35, "−0.3 to 0 eV": 0.31, "0 to 0.3 eV": 0.27, "0 to 1.5 eV": 0.22}, "shares_at_the_fermi_level_percent": {"Cu 3d": 29, "Ga 4p": 22, "Si 3p": 18, "Ga 4s": 3, "the rest": 28}, "states_at_the_fermi_level_per_eV_per_atom_of_its_element": {"Cu 3d": 0.12, "Ga 4s": 0.078, "Ga 4p": 0.53, "Si 3p": 0.45}}, "structure": {"cell": {"a": 5.156, "c": 4.13}, "sites": [["Cu", "3j", 0.4984, 0.5016, 0], ["Cu", "3k", 0.8318, 0.1682, 0.5], ["Ga", "1a", 0, 0, 0], ["Si", "1d", "1/3", "2/3", 0.5]], "relaxed_in": "r²SCAN", "starting_structure": "a calculated one from the Alexandria database"}, "ground_state": {"method": "r²SCAN", "program": "our DFT code", "energy_above_hull_meV_per_atom": 18, "magnetic_order": "none"}, "notes_on_the_results": {"notes": ["Within 1.5 eV of the Fermi level the density of states, per eV and atom and averaged over about 0.1 eV, is highest (0.49) at −1.45 eV. Within 1.5 eV of the Fermi level it is lowest (0.18) at the upper end of that range."]}, "run_times": {"this_property": ["Our DFT code, r²SCAN single point with density of states (8 atoms, 576 k-points, 3,600-point k-mesh for the density of states): 75 s on 4 vCPUs (AMD EPYC)."]}}